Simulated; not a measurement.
{"formula": "CaY2Te2Se2", "space_group": "P2/m", "property": "band gap", "method": {"name": "HSE06, without phonons or spin–orbit coupling, but for the values that name the coupling", "program": "dft", "known_error": "In our tests on 150 semiconductors to which it gave 1 to 4 eV, HSE06 missed the measured gap by 0.3 eV on average, and was up to about 1 eV too narrow in ionic ones."}, "notes": ["The change that spin–orbit coupling makes to the gap is from HSE06 made self-consistent with it.", "In our tests on 16 gaps under 4 eV, HSE06 with the coupling was 0.2 eV narrower than measured on average, and it can be 1 eV narrower in an ionic crystal.", "Coordinates of k are in the reciprocal axes of the conventional cell."], "values": {"band_gap_eV": 1.72, "gap_type": "direct", "valence_top_at": "Γ", "conduction_bottom_at": "Γ", "least_direct_gap_eV": 1.72, "band_gap_with_spin_orbit_eV": 1.47, "least_direct_gap_with_spin_orbit_eV": 1.47}, "structure": {"cell": {"a": 7.185, "b": 4.284, "c": 7.276, "beta": 102.63}, "sites": [["Ca", "1a", 0, 0, 0], ["Y", "1f", 0, 0.5, 0.5], ["Y", "1g", 0.5, 0, 0.5], ["Te", "2n", 0.2821, 0.5, 0.2316], ["Se", "2m", 0.2153, 0, 0.7095]], "relaxed_in": "r²SCAN+rVV10", "starting_structure": "a calculated one, made by putting other elements into a structure from the Materials Project or the Crystallography Open Database and relaxing it with the learned potential PET-OMat"}, "ground_state": {"method": "r²SCAN+rVV10", "program": "dft", "energy_above_hull_meV_per_atom": 23, "band_gap_eV": 1.33, "band_gap_with_spin_orbit_eV": 1.11, "magnetic_order": "none"}, "notes_on_the_results": {"notes": ["The conduction bands are as low at the zone-boundary point k = (0.5, 0.5, −0.5), to within 0.01 eV."]}, "run_times": {"this_property": ["HSE06 single point with band energies (7 atoms, 80 k-points, bands at 4 k-points): 21 s on 16 vCPUs (AMD EPYC).", "HSE06 single point (7 atoms, 16 k-points): 20 s on 16 vCPUs (Intel Xeon).", "HSE06+SOC single point (7 atoms, 16 k-points): 48 s on 16 vCPUs (AMD EPYC).", "Together these used 24 vCPU-minutes."]}}